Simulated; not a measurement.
{"formula": "SrMg2PtSn", "space_group": "I4mm", "property": "Bader charges", "method": {"name": "r²SCAN, with Bader's analysis of the density", "program": "our DFT code", "known_error": "In our tests on over 100 crystals, our DFT code's and VASP's mean charges of an element differed by 0.01 e in the median, and by about 0.3 e at most, in perchlorates, where our DFT code's match a calculation with all the electrons."}, "notes": ["A Bader charge is not an oxidation state: in a salt it's usually smaller, and in an alloy it also counts how the atoms share the space.", "Our own script averages the atoms' charges, and gives any maximum of the density on a bond between two like atoms of a non-metal or metalloid to those atoms.", "Electrons between the atoms, as in an electride, count as an atom's unless the density has a maximum there.", "The values leave out spin–orbit coupling."], "structure": {"cell": {"a": 4.582, "c": 11.786}, "sites": [["Sr", "2a", 0, 0, 0], ["Mg", "4b", 0, 0.5, 0.2417], ["Pt", "2a", 0, 0, 0.6219], ["Sn", "2a", 0, 0, 0.3977]], "relaxed_in": "r²SCAN", "starting_structure": "a calculated one from the Open Quantum Materials Database"}, "values": {"mean_charges_e": {"Sr": 1.4, "Mg": 1.47, "Pt": -2.57, "Sn": -1.77}, "mean_basin_volumes_Å3": {"Sr": 20.6, "Mg": 7.7, "Pt": 43.8, "Sn": 44.1}}, "ground_state": {"method": "r²SCAN", "program": "our DFT code", "energy_above_hull_meV_per_atom": 106, "magnetic_order": "none"}, "run_times": {"this_property": ["Our DFT code, r²SCAN single point with Bader charges (5 atoms, 864 k-points): 16 s on 4 vCPUs (AMD EPYC)."]}}